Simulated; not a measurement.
{"series": "Ions by the loss of X from Ga(AsH3)X, in the gas", "what_changes": "the ligand X", "about": "These values are gathered from the members' own records, and the series may have further members that aren't given here. A pair of members is compared in the methods that have both. The methods disagree on it if two put it in opposite orders, each by more than any stated margin, and it's otherwise too close to tell if one is within that margin. Signs are counted likewise. A percentage is null where the mean size is within the margin. Agreement between methods doesn't show that they're right.", "quantities": [{"quantity": "the threshold at 0 K of dissociative attachment, with the electron on what is lost, in eV"}, {"quantity": "the threshold at 0 K of dissociative ionisation, in eV", "methods_and_checks": ["A threshold is the least energy that an electron has to bring for the parts at rest, with no barrier or resonance calculated, and a negative one means that the step gives out energy. Single points in PySCF, in a triple-zeta basis with diffuse functions (quadruple zeta for CCSD(T)), on ωB97X-D3(BJ) structures, with a shared spin–orbit shift and, unless the value is vertical, zero-point energy. A member may never have been made. Each ion has the lowest form that any start reached. Other isomers weren't searched for, and may lie lower. The check that follows covers only the members that are marked as within it. On 16 measured thresholds of dissociative ionisation (of halomethanes, three hydrides and three carbonyls), ωB97M-V is off by a mean of 0.25 eV (2.1%), which passes the limit of 3% that was set beforehand, as do its trends."], "members": [{"member": "e⁻ + GaH(AsH3) → Ga(AsH3)⁺ + H + 2 e⁻ (X = H)", "ωB97M-V": 8.19, "PBE0-D3(BJ)": 8.13, "r²SCAN-D4": 8.3, "B2GP-PLYP-D3(BJ)": 8.07, "CCSD(T)": 8.23}, {"member": "e⁻ + GaMe(AsH3) → Ga(AsH3)⁺ + CH3 + 2 e⁻ (X = Me)", "ωB97M-V": 8.0, "PBE0-D3(BJ)": 7.93, "r²SCAN-D4": 7.93, "B2GP-PLYP-D3(BJ)": 7.91, "CCSD(T)": 8.02}, {"member": "e⁻ + GaCl(AsH3) → Ga(AsH3)⁺ + Cl + 2 e⁻ (X = Cl)", "ωB97M-V": 10.1, "PBE0-D3(BJ)": 10.08, "r²SCAN-D4": 10.24, "B2GP-PLYP-D3(BJ)": 10.03, "CCSD(T)": 10.08}], "agreement": {"margin": 0.05, "all methods": {"on_each_member's_sign": {"agree": 3, "disagree": 0}, "on_each_pair's_order": {"agree": 3, "disagree": 0}}, "PBE0-D3(BJ) against ωB97M-V": {"on_each_member's_sign": {"agree": 3, "disagree": 0}, "on_each_pair's_order": {"agree": 3, "disagree": 0}, "mean_difference": -0.05, "mean_absolute_difference_as_percent_of_the_mean_size": 0.6, "mean_absolute_difference_in_changes_between_members_as_percent_of_their_mean_size": 2.4}, "r²SCAN-D4 against ωB97M-V": {"on_each_member's_sign": {"agree": 3, "disagree": 0}, "on_each_pair's_order": {"agree": 3, "disagree": 0}, "mean_difference": 0.06, "mean_absolute_difference_as_percent_of_the_mean_size": 1.2, "mean_absolute_difference_in_changes_between_members_as_percent_of_their_mean_size": 10.0}, "B2GP-PLYP-D3(BJ) against ωB97M-V": {"on_each_member's_sign": {"agree": 3, "disagree": 0}, "on_each_pair's_order": {"agree": 3, "disagree": 0}, "mean_difference": -0.0933, "mean_absolute_difference_as_percent_of_the_mean_size": 1.1, "mean_absolute_difference_in_changes_between_members_as_percent_of_their_mean_size": 2.4}, "CCSD(T) against ωB97M-V": {"on_each_member's_sign": {"agree": 3, "disagree": 0}, "on_each_pair's_order": {"agree": 3, "disagree": 0}, "mean_difference": 0.0133, "mean_absolute_difference_as_percent_of_the_mean_size": 0.3, "mean_absolute_difference_in_changes_between_members_as_percent_of_their_mean_size": 2.9}}}, {"quantity": "the threshold at 0 K of dissociative attachment, with the electron on what remains, in eV"}]}